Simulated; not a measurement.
{"formula": "SrGe4O9", "space_group": "P321", "property": "core-level shift in X-ray photoemission", "of": {"line": "Ge 3d", "reference": "germanium, in space group 227"}, "method": {"name": "r²SCAN without spin–orbit coupling, with a core electron taken out of one atom in a supercell of 84 atoms, and the valence electrons relaxed (ΔSCF). Our own script subtracts the reference crystal's result", "program": "VASP 6.6.1, with our DFT code and pydefect 0.10.1 for a charged supercell's images", "known_error": "In our tests on 16 lines of oxides with a gap, 11 shifts were 0.4 to 1.5 eV above the measured ones, by 1.1 on average, and the others, which were Ti's and those of the narrow-gap Bi₂O₂Se, were up to 0.8 below them."}, "notes": ["The hole leaves the supercell charged. The screening part includes a correction of +0.63 eV for its periodic images, with the electrons' permittivity of 3.2 that our DFT code gives in r²SCAN.", "Where Ge is bonded to oxygen or fluorine, as here, its line is less sure than usual. In our tests on oxides, a second code's shifts differed from VASP's by 0.3 to 0.5 eV.", "Counted from the valence band's top, as the known error's measurements of such crystals are too, a shift tells as much of that top as of the atom's charge. Counted from the Fermi level, as most spectra are, the line would lie higher by up to that top's real distance from the conduction band. The top is r²SCAN's, whose error differs between kinds of state, so a small shift between two crystals with unlike tops may be the functional's.", "The reference is counted from its valence band's top, so the shift is higher than it would be from its Fermi level, by up to its gap. The reference's hole is corrected for its periodic images, and that is subtracted with it.", "The sites of Ge are numbered as the structure lists them, and a value without a site is the mean over its atoms.", "A positive shift is a higher binding energy than the reference's. The initial-state part is from the level's depth in the ground state, and the screening part is positive where the hole is screened less well than in the reference. Satellites, vibrations and surfaces are left out.", "The level's depth is from the crystal's own cell, and the screening part from two runs of the supercell with the same settings, with the hole and without. There the hole's atom is a species of its own, and the others may have softer PAW files.", "The reference was calculated at its measured structure.", "The remaining notes are on the crystal's structure and ground state.", "The gap in r²SCAN is typically 20 to 30% too narrow, by our tests."], "structure": {"cell": {"a": 11.376, "c": 4.77}, "sites": [["Sr", "3e", 0.3273, 0, 0], ["Ge", "1a", 0, 0, 0], ["Ge", "2d", "1/3", "2/3", 0.1077], ["Ge", "3f", 0.8204, 0, 0.5], ["Ge", "6g", 0.1499, 0.659, 0.6008], ["O", "3f", 0.5111, 0, 0.5], ["O", "6g", 0.0608, 0.1545, 0.237], ["O", "6g", 0.1101, 0.785, 0.7057], ["O", "6g", 0.1799, 0.5776, 0.8787], ["O", "6g", 0.2499, 0.5106, 0.3287]], "relaxed_in": "r²SCAN", "starting_structure": "a measured one from the Crystallography Open Database"}, "values": {"binding_energy_from_the_valence_band_top_eV": 28.53, "binding_energy_shift_eV": -0.83, "initial_state_part_eV": -2.06, "screening_part_eV": 1.23, "binding_energy_from_the_valence_band_top_by_site_eV": {"Ge1": 28.74, "Ge2": 28.06, "Ge3": 28.8, "Ge4": 28.52}, "binding_energy_shift_by_site_eV": {"Ge1": -0.62, "Ge2": -1.3, "Ge3": -0.56, "Ge4": -0.84}, "initial_state_part_by_site_eV": {"Ge1": -1.74, "Ge2": -2.41, "Ge3": -1.83, "Ge4": -2.12}, "screening_part_by_site_eV": {"Ge1": 1.12, "Ge2": 1.11, "Ge3": 1.27, "Ge4": 1.28}, "counted_from": "the valence band's top", "reference_counted_from": "the valence band's top"}, "ground_state": {"method": "r²SCAN", "program": "our DFT code", "energy_above_hull_meV_per_atom": 0, "magnetic_order": "none"}, "run_times": {"this_property": ["Our DFT code, r²SCAN DFPT permittivity and Born charges with their ground state (42 atoms, 20 k-points, 20-point k-mesh for the density and further k-points of its own for the field's response): 41 s on 16 vCPUs (AMD EPYC).", "Our DFT code, r²SCAN DFPT permittivity and Born charges with their ground state (2 atoms, 9×9×9 k-mesh, 9×9×9 k-mesh for the density and further k-points of its own for the field's response): 6 s on 4 vCPUs (AMD EPYC).", "pydefect, image-charge correction, 2 runs: 2 to 3 s each on 4 vCPUs (AMD EPYC).", "Its runs, timed or not, include those on its reference."]}}